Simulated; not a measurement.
{"formula": "BaSr2I6", "space_group": "C2/m", "property": "spin–orbit splittings at the band edges", "method": {"name": "r²SCAN with spin–orbit coupling", "program": "dft", "known_error": "In our tests on 11 semiconductors with no atom heavier than tellurium, r²SCAN's split-off energies were typically 5% under the measured ones (in Carrier and Wei, arXiv:cond-mat/0403409), while its gaps are usually too narrow, and its spin splittings have had only one test against measurement (Sakano et al., arXiv:1205.3005)."}, "notes": ["The bands, and so the gap, were made self-consistent with spin–orbit coupling, with no atom moved.", "The crystal has an inversion, which with time reversal keeps every level twofold, so no band's spins are split.", "Coordinates of k are in the reciprocal axes of the conventional cell.", "The remaining notes are on the crystal's structure and ground state.", "The gap of a halide in r²SCAN+rVV10 is typically 25 to 35% too narrow, by our tests.", "With spin–orbit coupling a gap in r²SCAN+rVV10 is usually too narrow, so it needn't be nearer the real one than the gap without."], "structure": {"cell": {"a": 19.572, "b": 4.892, "c": 8.907, "beta": 94.04}, "sites": [["Ba", "2a", 0, 0, 0], ["Sr", "4i", 0.3326, 0, 0.657], ["I", "4i", 0.1652, 0, 0.5929], ["I", "4i", 0.1741, 0, 0.0962], ["I", "4i", 0.4991, 0, 0.7316]], "relaxed_in": "r²SCAN+rVV10", "starting_structure": "a calculated one from the Alexandria database"}, "values": {"r²SCAN_gap_without_the_coupling_eV": 3.92, "r²SCAN_gap_with_the_coupling_eV": 3.69, "valence_top_at": "Γ", "conduction_bottom_at": "zone-boundary point k = (1, 0, 0)", "valence_spin_splitting_meV": 0, "valence_spin_splitting_coefficient_α_eV_Å": 0, "conduction_spin_splitting_meV": 0, "conduction_spin_splitting_coefficient_α_eV_Å": 0}, "ground_state": {"method": "r²SCAN+rVV10", "program": "dft", "energy_above_hull_meV_per_atom": 47, "magnetic_order": "none"}, "notes_on_the_results": {"notes": ["Without the coupling, neither edge is a threefold level that lies clear of the other bands, so no split-off energy is given.", "The remaining notes are on the crystal's structure and ground state.", "Another structure of this formula, one from the Materials Project in space group C2/c, lies 17 meV per atom below the crystal."]}, "run_times": {"this_property": ["r²SCAN single point, 2 runs (9 atoms): 13 s (25 k-points) and 18 s (120 k-points) on 4 vCPUs (Intel Xeon).", "r²SCAN single point with band energies (9 atoms, 25 k-points, bands at 78 k-points): 14 s on 16 vCPUs (Intel Xeon).", "r²SCAN single point with band energies, 2 runs (9 atoms, 25 k-points): 16 s (bands at 20 k-points) and 16 s (bands at 17 k-points) on 4 vCPUs (Intel Xeon).", "r²SCAN+SOC single point with band energies (9 atoms, 25 k-points, with a search for the band edges over many further k-points): 20 s on 16 vCPUs (Intel Xeon).", "Together these used 13 vCPU-minutes."]}}